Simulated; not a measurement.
{"formula": "C12H28Br12Cu6N4Pb", "space_group": "R-3", "property": "refractive index and optical absorption", "method": {"name": "r²SCAN with spin–orbit coupling, by independent particles, with the shift that would give HSE06's gap without the coupling, and without excitons, local fields or phonons", "program": "dft", "known_error": "In our tests it missed 15 measured gaps of compounds of Tl, Pb or Bi by 0.4 eV on average, mostly too low, and eight refractive indices were 4% too high."}, "notes": ["Each transition is smeared by 0.1 eV, which limits how well an onset is placed.", "In our tests on five halides of Tl or Pb, HSE06's gap with the coupling was 0.4 to 1.0 eV narrower than the measured one.", "The remaining notes are on the crystal's structure and ground state.", "r²SCAN binds monovalent Cu in halides too weakly against divalent Cu and the metal, by 0.3 to 0.5 eV for each Cu atom in our tests against measurement. So it makes the real CuCl, CuBr and CuI unstable, and halides with less Cu too stable.", "r²SCAN+rVV10 puts Cu's and Ag's filled d levels too high, so such a compound's gap is typically 0.6 to 1.1 eV too narrow, and can close.", "With spin–orbit coupling a gap in r²SCAN+rVV10 is usually too narrow, so it needn't be nearer the real one than the gap without."], "caution": "The crystal's structure or ground state is in some doubt; see the notes after the results.", "values": {"refractive_index_at_long_wavelengths": 1.9, "electronic_permittivity": 3.61, "refractive_index_at_589_nm": 1.96, "refractive_index_at_589_nm_by_polarisation": {"across c": 1.95, "along c": 1.98}, "birefringence_at_long_wavelengths": 0.03, "birefringence_at_589_nm": 0.032, "abbe_number": 18, "onset_of_direct_absorption_at_1_per_μm_eV": 3.49, "onset_above_band_gap_eV": 0.04, "onset_of_direct_absorption_at_10_per_μm_eV": 3.58, "direct_absorption_at_589_nm_per_μm": 0, "efficiency_of_an_ideal_solar_cell_0.5_μm_thick_by_direct_absorption_percent": 1.3}, "structure": {"cell": {"a": 11.168, "c": 22.587}, "sites": [["N", "6c", 0, 0, 0.1974], ["N", "6c", 0, 0, 0.3073], ["H", "6c", 0, 0, 0.1517], ["H", "6c", 0, 0, 0.3529], ["H", "18f", 0.0053, 0.1903, 0.1989], ["H", "18f", -0.0195, 0.8032, 0.6977], ["H", "18f", 0.0576, 0.2106, 0.694], ["H", "18f", 0.0423, 0.2049, 0.7982], ["Pb", "3a", 0, 0, 0], ["Cu", "18f", 0.074, 0.226, 0.5311], ["C", "18f", 0.0575, 0.9118, 0.7816], ["C", "18f", 0.0517, 0.9066, 0.7139], ["Br", "18f", 0.0287, 0.8053, 0.0834], ["Br", "18f", 0.0763, 0.2353, 0.4231]], "relaxed_in": "r²SCAN+rVV10", "starting_structure": "a measured one from the Crystallography Open Database"}, "ground_state": {"method": "r²SCAN+rVV10", "program": "dft", "energy_above_hull_meV_per_atom": 115, "magnetic_order": "none"}, "notes_on_the_results": {"notes": ["Every transition is moved up by 1.32 eV, which without the coupling would make the least direct gap 3.78 eV, as in HSE06. The coupling narrows r²SCAN's least direct gap by 0.29 eV, to 2.17 eV, which the shift makes 3.49 eV. It narrows r²SCAN's band gap by 0.29 eV, and the same change turns the 3.73 eV in HSE06 into 3.44 eV.", "Up to 10 eV, the mean ε₂, smoothed by 0.1 eV, has 6 peaks, of which the lowest in energy and the most prominent are 2.1 at 3.7 eV, 1.7 at 5.0 eV, 2.7 at 6.9 eV and 3.9 at 9.7 eV.", "Without the coupling, by the same functional and shift, absorption would reach 1 per μm at 3.92 eV, which is 0.19 eV above its band gap of 3.73 eV; the index at 589 nm would be 1.94; the Abbe number would be 23.4; a film's efficiency would be 0.1%.", "HSE06's own gap with the coupling is 3.28 eV, where this spectrum takes 3.44.", "The remaining notes are on the crystal's structure and ground state.", "Its volume ends 5% smaller than in the measured structure from which it began.", "The ground state's band edges weren't searched for again with spin–orbit coupling, so its gap with that may be too wide."]}, "run_times": {"this_property": ["r²SCAN single point, 2 runs (63 atoms): 8 s (16 k-points) and 17 s (4×4×4 k-mesh) on 16 vCPUs (AMD EPYC).", "r²SCAN single point with band energies, 2 runs (63 atoms, 16 k-points): 26 s (bands at 39 k-points) and 26 s (bands at 26 k-points) on 16 vCPUs (AMD EPYC).", "HSE06 single point with band energies (63 atoms, 16 k-points, bands at 2 k-points): 43 s on 32 vCPUs (AMD EPYC).", "r²SCAN+SOC single point with band energies (63 atoms, 16 k-points, with a search for the band edges over many further k-points): 31 s on 16 vCPUs (AMD EPYC).", "r²SCAN+SOC single point with independent-particle optics (63 atoms, 3×3×3 k-mesh, 6×6×6 k-mesh for the optics, 664 bands): 9.1 min on 16 vCPUs (AMD EPYC).", "r²SCAN single point with independent-particle optics, 2 runs (63 atoms, 3×3×3 k-mesh, 332 bands): 67 s (k·p interpolation between the k-points) and 95 s (6×6×6 k-mesh for the optics) on 16 vCPUs (AMD EPYC).", "Together these used 4.0 vCPU-hours."]}}